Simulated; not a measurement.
{"formula": "Zr2NiGeSi", "space_group": "C2/m", "property": "plasma frequency and Fermi velocity", "method": {"name": "r²SCAN", "program": "The DFT code and BoltzTraP2 26.3.1", "known_error": "In our tests on 28 metals, its plasma frequencies missed the measured ones by 13% in the median and were mostly too high, most of all in the magnets Fe and FeSn, at 1.7 and 2.6 times the measured."}, "notes": ["BoltzTraP2 interpolated the bands from 7866 irreducible k-points. The sums over the Fermi surface are at 300 K, without spin–orbit coupling. The plasma frequency is Drude's, unscreened. All electrons are taken to have one mean free path λ, which isn't calculated. Correlations that make electrons heavier are left out."], "values": {"plasma_frequency_eV": 2.77, "rms_fermi_velocity_1e5_m_per_s": 2.73, "resistivity_times_mean_free_path_1e-16_ohm_m2": 21.5, "lowest_plasma_frequency_eV": 2.64, "highest_plasma_frequency_eV": 2.9, "resistivity_times_mean_free_path_along_best_axis_1e-16_ohm_m2": 20.2, "resistivity_times_mean_free_path_along_worst_axis_1e-16_ohm_m2": 24.3}, "structure": {"cell": {"a": 9.855, "b": 3.923, "c": 9.591, "beta": 117.42}, "sites": [["Zr", "4i", 0.0037, 0, 0.1784], ["Zr", "4i", 0.1881, 0, 0.6021], ["Ni", "4i", 0.2884, 0, 0.1593], ["Ge", "4i", 0.3487, 0, 0.9367], ["Si", "4i", 0.4791, 0, 0.6164]], "relaxed_in": "r²SCAN", "starting_structure": "a calculated one, made by putting other elements into a structure from the Materials Project or the Crystallography Open Database and relaxing it with the learned potential PET-OMat"}, "ground_state": {"method": "r²SCAN", "program": "dft", "energy_above_hull_meV_per_atom": 27, "magnetic_order": "none"}, "notes_on_the_results": {"notes": ["The plasma frequency is 2.90 eV at 2° from [10−1], 2.75 along b and 2.64 at 4° from [101], with a root mean square of 2.77. On their own k-mesh, these sums have 0.64 states per eV and atom at the Fermi level.", "The resistivity times λ is 20.2 × 10⁻¹⁶ Ω m² at 4° from c, 20.4 along b and 24.3 at 4° from the normal to the bc plane, with a harmonic mean of 21.5.", "The remaining notes are on the crystal's structure and ground state.", "Another structure of this formula, one built by analogy with a form of Lu₂NiGeSi, in space group C2/m too but with its atoms arranged differently, lies 27 meV per atom below the crystal."]}, "run_times": {"this_property": ["r²SCAN single point with band energies, 14 runs (10 atoms, 288 k-points): from 12 s (bands at 134 k-points) to 76 s (bands at 1,573 k-points) on 16 vCPUs, summing to 7.2 min.", "BoltzTraP2, band interpolation and Boltzmann transport, 4 runs (10 atoms, 6 bands): from 2 s (134 irreducible k-points) to 37 s (2,683 irreducible k-points) on 4 vCPUs (AMD EPYC), summing to 48 s.", "BoltzTraP2, band interpolation and Boltzmann transport (10 atoms, 6 bands, 7,866 irreducible k-points): 2.2 min on 32 vCPUs (AMD EPYC).", "Together these used 3.1 vCPU-hours."]}}